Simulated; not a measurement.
{"series": "recombinative desorption, as the cover of the other sites changes (reaction: H* + H* → H₂(g); crystal: Si₀.₅Ge₀.₅; face: (001)-2×1; strain: that of growth on Si; at neighbouring atoms of two dimers in one row (Si–H and Si–H))", "what_changes": "the cover of the other sites", "about": "These values are gathered from the members' own records, and the series may have further members that aren't given here. A pair of members is compared in the methods that have both. The methods disagree on it if two put it in opposite orders, each by more than any stated margin, and it's otherwise too close to tell if one is within that margin. Signs are counted likewise. A percentage is null where the mean size is within the margin. Agreement between methods doesn't show that they're right.", "quantities": [{"quantity": "the barrier from the lowest earlier minimum on the surface to the saddle, in eV", "methods_and_checks": ["Plane-wave PAW DFT on slabs in the DFT code, with no zero-point terms. A learned potential proposed the structures, r²SCAN+rVV10 converged them, and any other method is a single point on those. This sort of step missed our check against measurements. Against 6 measured barriers to the desorption of H₂ from Si, Ge and diamond, and of HCl and HBr from Ge, with zero-point terms added and the lowest of our mechanisms for each, r²SCAN+rVV10 was off by 0.33 eV on average (15% of their mean size), and too high in 4. On the same structures the error was 0.34 eV (15%) in HSE06-D3(BJ), 0.43 eV (19%) in rev-vdW-DF2, 0.49 eV (21%) in RPBE. Of 8 differences over 0.3 eV between those cases, r²SCAN+rVV10 had the right sign in 8, and was off by 0.63 eV (39%) on average. Most of the references rest on desorption peaks with an assumed prefactor, and are uncertain by about 15%. The largest misses, on diamond, are each for one mechanism. RPBE has no dispersion term, so can put a state that dispersion binds, as it does a large adsorbed molecule, far too high. The methods' agreement is therefore also counted without it."], "members": [{"member": "H", "r²SCAN+rVV10": 2.37, "HSE06-D3(BJ)": 2.35, "rev-vdW-DF2": 2.13, "RPBE": 2.17}, {"member": "none", "note": "Its own record lists a doubt. The program warned of one of its states in HSE06-D3(BJ).", "r²SCAN+rVV10": 2.67, "HSE06-D3(BJ)": 2.77, "rev-vdW-DF2": 2.16, "RPBE": 2.16}], "agreement": {"margin": 0.03, "all methods but RPBE": {"on_each_member's_sign": {"agree": 2, "disagree": 0}, "on_each_pair's_order": {"agree": 0, "disagree": 0, "too_close_to_tell": 1}}, "all methods": {"on_each_member's_sign": {"agree": 2, "disagree": 0}, "on_each_pair's_order": {"agree": 0, "disagree": 0, "too_close_to_tell": 1}}, "HSE06-D3(BJ) against r²SCAN+rVV10": {"on_each_member's_sign": {"agree": 2, "disagree": 0}, "on_each_pair's_order": {"agree": 1, "disagree": 0}, "mean_difference": 0.04, "mean_absolute_difference_as_percent_of_the_mean_size": 2.4, "mean_absolute_difference_in_changes_between_members_as_percent_of_their_mean_size": 40.0}, "rev-vdW-DF2 against r²SCAN+rVV10": {"on_each_member's_sign": {"agree": 2, "disagree": 0}, "on_each_pair's_order": {"agree": 0, "disagree": 0, "too_close_to_tell": 1}, "mean_difference": -0.375, "mean_absolute_difference_as_percent_of_the_mean_size": 14.9, "mean_absolute_difference_in_changes_between_members_as_percent_of_their_mean_size": 90.0}, "RPBE against r²SCAN+rVV10": {"on_each_member's_sign": {"agree": 2, "disagree": 0}, "on_each_pair's_order": {"agree": 0, "disagree": 0, "too_close_to_tell": 1}, "mean_difference": -0.355, "mean_absolute_difference_as_percent_of_the_mean_size": 14.1, "mean_absolute_difference_in_changes_between_members_as_percent_of_their_mean_size": 103.3}}}, {"quantity": "the largest rise on the whole way from the reactants to the products, any desorption included, in eV", "methods_and_checks": ["Plane-wave PAW DFT on slabs in the DFT code, with no zero-point terms. A learned potential proposed the structures, r²SCAN+rVV10 converged them, and any other method is a single point on those. This sort of step missed our check against measurements. Against 6 measured barriers to the desorption of H₂ from Si, Ge and diamond, and of HCl and HBr from Ge, with zero-point terms added and the lowest of our mechanisms for each, r²SCAN+rVV10 was off by 0.33 eV on average (15% of their mean size), and too high in 4. On the same structures the error was 0.34 eV (15%) in HSE06-D3(BJ), 0.43 eV (19%) in rev-vdW-DF2, 0.49 eV (21%) in RPBE. Of 8 differences over 0.3 eV between those cases, r²SCAN+rVV10 had the right sign in 8, and was off by 0.63 eV (39%) on average. Most of the references rest on desorption peaks with an assumed prefactor, and are uncertain by about 15%. The largest misses, on diamond, are each for one mechanism. RPBE has no dispersion term, so can put a state that dispersion binds, as it does a large adsorbed molecule, far too high. The methods' agreement is therefore also counted without it."], "members": [{"member": "H", "r²SCAN+rVV10": 2.37, "HSE06-D3(BJ)": 2.39, "rev-vdW-DF2": 2.29, "RPBE": 2.17}, {"member": "none", "note": "Its own record lists a doubt. The program warned of one of its states in HSE06-D3(BJ).", "r²SCAN+rVV10": 2.67, "HSE06-D3(BJ)": 2.77, "rev-vdW-DF2": 2.16, "RPBE": 2.16}], "agreement": {"margin": 0.03, "all methods but RPBE": {"on_each_member's_sign": {"agree": 2, "disagree": 0}, "on_each_pair's_order": {"agree": 0, "disagree": 1}}, "all methods": {"on_each_member's_sign": {"agree": 2, "disagree": 0}, "on_each_pair's_order": {"agree": 0, "disagree": 1}}, "HSE06-D3(BJ) against r²SCAN+rVV10": {"on_each_member's_sign": {"agree": 2, "disagree": 0}, "on_each_pair's_order": {"agree": 1, "disagree": 0}, "mean_difference": 0.06, "mean_absolute_difference_as_percent_of_the_mean_size": 2.4, "mean_absolute_difference_in_changes_between_members_as_percent_of_their_mean_size": 26.7}, "rev-vdW-DF2 against r²SCAN+rVV10": {"on_each_member's_sign": {"agree": 2, "disagree": 0}, "on_each_pair's_order": {"agree": 0, "disagree": 1}, "mean_difference": -0.295, "mean_absolute_difference_as_percent_of_the_mean_size": 11.7, "mean_absolute_difference_in_changes_between_members_as_percent_of_their_mean_size": 143.3}, "RPBE against r²SCAN+rVV10": {"on_each_member's_sign": {"agree": 2, "disagree": 0}, "on_each_pair's_order": {"agree": 0, "disagree": 0, "too_close_to_tell": 1}, "mean_difference": -0.355, "mean_absolute_difference_as_percent_of_the_mean_size": 14.1, "mean_absolute_difference_in_changes_between_members_as_percent_of_their_mean_size": 103.3}}}, {"quantity": "the reaction energy, in eV", "methods_and_checks": ["Plane-wave PAW DFT on slabs in the DFT code, with no zero-point terms. A learned potential proposed the structures, r²SCAN+rVV10 converged them, and any other method is a single point on those. This sort of step missed our check against measurements. Against 6 measured barriers to the desorption of H₂ from Si, Ge and diamond, and of HCl and HBr from Ge, with zero-point terms added and the lowest of our mechanisms for each, r²SCAN+rVV10 was off by 0.33 eV on average (15% of their mean size), and too high in 4. On the same structures the error was 0.34 eV (15%) in HSE06-D3(BJ), 0.43 eV (19%) in rev-vdW-DF2, 0.49 eV (21%) in RPBE. Of 8 differences over 0.3 eV between those cases, r²SCAN+rVV10 had the right sign in 8, and was off by 0.63 eV (39%) on average. Most of the references rest on desorption peaks with an assumed prefactor, and are uncertain by about 15%. The largest misses, on diamond, are each for one mechanism. RPBE has no dispersion term, so can put a state that dispersion binds, as it does a large adsorbed molecule, far too high. The methods' agreement is therefore also counted without it."], "members": [{"member": "H", "r²SCAN+rVV10": 2.37, "HSE06-D3(BJ)": 2.39, "rev-vdW-DF2": 2.29, "RPBE": 2.14}, {"member": "none", "note": "Its own record lists a doubt.", "r²SCAN+rVV10": 1.77, "HSE06-D3(BJ)": 1.7, "rev-vdW-DF2": 1.49, "RPBE": 1.31}], "agreement": {"margin": 0.03, "all methods but RPBE": {"on_each_member's_sign": {"agree": 2, "disagree": 0}, "on_each_pair's_order": {"agree": 1, "disagree": 0}}, "all methods": {"on_each_member's_sign": {"agree": 2, "disagree": 0}, "on_each_pair's_order": {"agree": 1, "disagree": 0}}, "HSE06-D3(BJ) against r²SCAN+rVV10": {"on_each_member's_sign": {"agree": 2, "disagree": 0}, "on_each_pair's_order": {"agree": 1, "disagree": 0}, "mean_difference": -0.025, "mean_absolute_difference_as_percent_of_the_mean_size": 2.2, "mean_absolute_difference_in_changes_between_members_as_percent_of_their_mean_size": 15.0}, "rev-vdW-DF2 against r²SCAN+rVV10": {"on_each_member's_sign": {"agree": 2, "disagree": 0}, "on_each_pair's_order": {"agree": 1, "disagree": 0}, "mean_difference": -0.18, "mean_absolute_difference_as_percent_of_the_mean_size": 8.7, "mean_absolute_difference_in_changes_between_members_as_percent_of_their_mean_size": 33.3}, "RPBE against r²SCAN+rVV10": {"on_each_member's_sign": {"agree": 2, "disagree": 0}, "on_each_pair's_order": {"agree": 1, "disagree": 0}, "mean_difference": -0.345, "mean_absolute_difference_as_percent_of_the_mean_size": 16.7, "mean_absolute_difference_in_changes_between_members_as_percent_of_their_mean_size": 38.3}}}]}